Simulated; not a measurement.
{"formula": "CaLa2Si6", "space_group": "P6/mmm", "property": "orbital make-up of the electronic states", "method": {"name": "r²SCAN, with Löwdin's projections of the states", "program": "our DFT code", "known_error": "In our tests on 61 crystals, our DFT code and VASP agreed within 0.05 eV on a centre and 1 point on a share nine times in ten, but another choice of orbitals often changes a share by 10 to 60% of itself, and typically moves a centre by 0.1 eV, or by 0.3 for an early metal's d and 0.7 for a metal's p."}, "notes": ["Our DFT code projects the states on free atoms' orbitals, made orthogonal by Löwdin's method, and our own script averages over energy, so counts and shares are approximate.", "A shell's centre is the mean energy of the middle 80% of its filled states, over all its element's atoms, and its marks are the means around their 10% and 90% points. Its count includes its share of the bonds, so a formally empty shell has one too.", "Energies are from the Fermi level, and states are counted down to −12 eV, or −17 for La 5d and Si 3p. A shell may have gaps between its marks, so its centre is a mean and needn't be a level. Weight in a distant band can pull a mark far out, and the centre too.", "Densities of states are of both spins, and are converged to about 5%, except beside narrow peaks and in dips. Those at the Fermi level are averaged over about 0.1 eV, so beside a steep edge they take in its tail.", "The rest of the states lies in shells that aren't named, such as most elements' outer s, or in no orbital, as between the atoms. Most metals' empty p shells aren't projected on, so their neighbours' counts and shares take in part of that weight.", "The empty d shell of Ca is projected on for the shares, and not for the counts.", "The d shells of Ca and La are wide enough to take in part of the neighbours' states, so their weight in the filled states and at the Fermi level can be too high.", "The f shell of La is empty in the free atom, so its count is mixed in from other states, and its weight in the filled states and at the Fermi level depends much on the projection."], "structure": {"cell": {"a": 7.103, "c": 4.395}, "sites": [["Ca", "1a", 0, 0, 0], ["La", "2c", "1/3", "2/3", 0], ["Si", "6k", 0.333, 0, 0.5]], "relaxed_in": "r²SCAN", "starting_structure": "a calculated one from the Alexandria database"}, "values": {"filled_shells": {"La 5d": {"electrons_per_atom": 2.3, "centre_eV": -2.65, "lower_mark_eV": -8.5, "upper_mark_eV": -0.5}, "La 4f": {"electrons_per_atom": 0.2, "centre_eV": -1.33, "lower_mark_eV": -5.6, "upper_mark_eV": -0.1}, "Si 3p": {"electrons_per_atom": 2.9, "centre_eV": -3.95, "lower_mark_eV": -8.4, "upper_mark_eV": -1.1}}, "states_at_the_fermi_level_per_eV_per_atom": 0.59, "mean_states_per_eV_per_atom_in_ranges_from_the_fermi_level": {"−1.5 to 0 eV": 0.4, "−0.3 to 0 eV": 0.48, "0 to 0.3 eV": 0.63, "0 to 1.5 eV": 0.52}, "shares_at_the_fermi_level_percent": {"Si 3p": 41, "La 5d": 21, "La 4f": 9, "Ca 3d": 6, "the rest": 23}, "states_at_the_fermi_level_per_eV_per_atom_of_its_element": {"Ca 3d": 0.3, "La 5d": 0.56, "La 4f": 0.24, "Si 3p": 0.36}}, "ground_state": {"method": "r²SCAN", "program": "our DFT code", "energy_above_hull_meV_per_atom": 51, "magnetic_order": "none"}, "notes_on_the_results": {"notes": ["Within 1.5 eV of the Fermi level the density of states, per eV and atom and averaged over about 0.1 eV, is highest (0.66) at +0.05 eV. Within 1.5 eV of the Fermi level it is lowest (0.29) at −1.10 eV."]}, "run_times": {"this_property": ["Our DFT code, r²SCAN single point with density of states, 2 runs (9 atoms, 288 k-points, 1,815-point k-mesh for the density of states): 10 to 11 s each on 16 vCPUs (AMD EPYC).", "Of these, the runs added for the analysis of the shells (methods run: r²SCAN) used 2.7 vCPU-minutes.", "Of these, the runs added for the analysis of the Fermi level (methods run: r²SCAN) used 2.9 vCPU-minutes.", "A calculation may also rest on runs that weren't added for it."]}}